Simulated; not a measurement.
{"subject": "A step of wet etching: the Si–N bond of Si(OH)₃–NHSiH₃, attacked in water by H₃PO₄, with no further water molecules", "context": "The cluster is a free molecule that stands for one site of silicon nitride, with no lattice to hold it. The etchant is met in hot phosphoric acid. Clusters and etchants are crossed systematically, so this needn't be a workable etch, and one step's rate isn't a film's etch rate.", "cluster_smiles": "O[Si:1](O)(O)[NH:2][SiH3]", "etchant_smiles": "[OH:3]P(O)(O)=O", "numbered_atoms": "1 is the centre, 2 leaves it, and 3 or an atom like it attacks. Protons on N, O, S and halogens are free to move, so the names are of the starting forms.", "total_charge": 0, "method": {"search": "A learned potential (OrbMol-v2), with a correction for the solvent that we fitted to DFT, searched at random for the complexes, intermediates and saddles, with protons passing directly or by way of the other molecules. It kept only paths on which the named etchant breaks the named bond, though a water may bind the centre too, and which leave the cluster's other bonds whole. So an attack by another of the molecules, on another bond or on a capping group may be faster. Most of that search ran on a quicker network that we taught to copy the potential, which then refined the lowest. All structures are closed shells, so no path by way of radicals, or of the solid's own electrons and holes, was searched.", "structures_and_vibrations": "B3LYP-D4 in PySCF, in a C-PCM continuum of water with SMD's radii (but at least 2 Å for metals), then converged the lowest candidates, followed each saddle downhill to both its ends by relaxations in short steps, and gave the vibrations, by differences of its forces. Its basis is def2-SVP on H to F, and def2-TZVP on heavier atoms without the main groups' f functions, with diffuse functions on N, chalcogens and halogens. Every structure, vibration and energy here is from DFT or beyond. ", "energies": "Final energies are single points by PySCF, in the def2-TZVPD basis with density fitting, in SMD's continuum of water at 25 °C, with SMD18's radii for Br and I and at least 2 Å for each metal. Elements past Kr have def2's scalar-relativistic core potentials, and there is no other relativity, no spin–orbit coupling and no counterpoise correction. The second continuum is C-PCM, with 1.2 times the van der Waals radii (1.32 Å for H, and at least 2.4 Å for metals) and no surface tensions. The values in a vacuum are on the same structures. There most ions with two or more negative charges don't bind their last electrons, which only the basis holds in. CCSD(T) is a composite estimate of its basis limit in a vacuum, with ωB97M-V's solvation energy added: Hartree–Fock in quadruple zeta, MP2's correlation extrapolated from triple and quadruple zeta (both by PySCF), and Psi4's DLPNO-CCSD(T) less its local MP2 in triple zeta, with its normal cut-offs, but for a tight one on pairs and looser ones on triples. The bases are jun-cc-pV(n+d)Z for H, B to F and Al to Cl, cc-pwCVnZ for the d block, and aug-cc-pwCVnZ less its highest diffuse shell for the heavier p block, with core potentials from Cu on. The d block's outer cores and the heavier p block's d shells are correlated, and other cores are frozen. On 14 small reactions of ours, the local approximation was 0.014 eV (0.6% of their mean size) from canonical CCSD(T) on average, and at most 0.04 eV (3%), and bound every complex a little too weakly.", "charges_and_bond_orders": "Charges, Wiberg's bond orders (both in intrinsic atomic orbitals) and frontier levels are ωB97M-V's in SMD. Atoms are numbered by their lines in that point's own structure, and angles are in degrees.", "free_energies": "A free energy adds to each method's energy the zero-point and thermal terms of a rigid rotor and harmonic oscillator, with Grimme's free-rotor entropy for soft modes, at 1 mol/L. Each state is the lowest arrangement that was found for it, with no symmetry number or entropy of conformers, so values are for one bond. Changes of conformer and of hydrogen bonds, the moves of protons away from an intermediate's centre or within the reactants' and products' complexes, and a metal's uptake of water are all taken to be fast.", "barriers_and_rates": "The barrier is the largest rise in free energy along the path, from the separate reactants, their complex, or any intermediate that is reached before that rise's top. B3LYP-D4, with estimated thermal terms, judges which minima off the path are so reached. But where such a minimum seemed deep enough to raise the barrier, and its way in lay within about 30 kJ/mol of that top, ωB97M-V at 25 °C settles it for all methods. Every method's barrier is along the path that is lowest by ωB97M-V, which needn't be its own lowest. Rates are Eyring's, with no tunnelling or recrossing. The continuum is that of pure water at 25 °C at every temperature, which is a rough stand-in for a hot or concentrated bath, and its own entropy is counted in the energy. Bringing molecules together costs a gas's entropy here, so a barrier from the separate reactants probably grows too fast with temperature, by roughly 15 kJ/mol in 100 K, and these rates give no reliable activation energy."}, "known_errors": "These calculations missed their check against measurements, in every method. On 31 measured rates of molecules in water, ωB97M-V's barriers are 13 kJ/mol (17%) off on average, which is over a hundredfold in rate. It orders 49 of 53 clearly different pairs of molecules' rates rightly, but its differences are about as far off as the measured ones are large. Against 19 etch rates of Si, Ge and their compounds, each taken as one site's barrier, it's 27 kJ/mol (30%) off, and orders only 16 of 21 clear pairs rightly, so it doesn't predict selectivities. Its 22 activation energies are 30 kJ/mol (51%) too low on average. No molecule tested an oxidation, fluoride's attack on Si, or any bond of Si or Ge but Si–O, and nothing tested HfO₂, ZrO₂, a low-k film or any III–V compound but AlN. For Si–N bonds, ωB97M-V's barriers are 38 kJ/mol (40%) too low on average against six etch rates of silicon nitride, and they wrongly make it faster than silica in dilute HF. In our own tests, three new searches in place of the one, with an earlier and less thorough way of following them up, moved 102 barriers by 4 kJ/mol (6%) on average, 13 of them by over 10, and by at most 26. Converging and vibrating the structures again in a triple-zeta basis on every atom moved 21 smaller cases' barriers by 1.2 kJ/mol (1.4%) on average, and by at most 4. The forces leave out the grid's response. Adding it, on a finer grid, moved 34 structures' free energies by 0.3 kJ/mol on average (0.4% of a typical barrier), and by at most 3.", "separate_reactants": {"about": "The zero of every level is the cluster alone at 1 mol/L, and the etchant together with its waters at 1 mol/L, each in the continuum.", "cluster": {"centre": "Si2", "centre's_charge": 1.91, "centre's_neighbours": [{"atoms": "Si2–N5", "group": "NH(Si), which leaves", "length_ang": 1.702, "bond_order": 0.78, "charge": -1.22, "hydrogen_bonds_accepted": 0}, {"atoms": "Si2–O1", "group": "OH", "length_ang": 1.643, "bond_order": 0.74, "charge": -0.91, "hydrogen_bonds_accepted": 0, "angle_from_the_leaving_atom": 114}, {"atoms": "Si2–O3", "group": "OH", "length_ang": 1.643, "bond_order": 0.74, "charge": -0.91, "hydrogen_bonds_accepted": 0, "angle_from_the_leaving_atom": 103}, {"atoms": "Si2–O4", "group": "OH", "length_ang": 1.643, "bond_order": 0.74, "charge": -0.91, "hydrogen_bonds_accepted": 0, "angle_from_the_leaving_atom": 115}], "highest_filled_eV": -9.897, "lowest_empty_eV": 0.642}, "etchant_with_its_waters": {"molecules": "H₃PO₄", "highest_filled_eV": -11.412}}, "mechanism": "associative: the centre takes a new group, and the bond breaks afterwards", "lowest_path_found": [{"point": "the reactants' complex", "molecules": "Si₂H₈NO₃⁺ + H₂PO₄⁻", "free_energy_at_25_C_kJ_per_mol": {"ωB97M-V": 19.1, "PBE0-D3(BJ)": 9.2, "r²SCAN-D4": 9.4, "LC-ωPBE-D3(BJ)": 13.7, "CCSD(T)": 21.0, "ωB97M-V in C-PCM": 21.7}, "energy_without_thermal_terms_by_ωB97M-V_kJ_per_mol": -42.2, "centre": "Si2", "centre's_charge": 1.94, "centre's_neighbours": [{"atoms": "Si2–N5", "group": "NH₂(Si), which leaves", "length_ang": 1.831, "bond_order": 0.54, "charge": -0.98, "hydrogen_bonds_accepted": 0}, {"atoms": "Si2–O1", "group": "OH", "length_ang": 1.611, "bond_order": 0.81, "charge": -0.93, "hydrogen_bonds_accepted": 0, "angle_from_the_leaving_atom": 104}, {"atoms": "Si2–O3", "group": "OH", "length_ang": 1.616, "bond_order": 0.8, "charge": -0.9, "hydrogen_bonds_accepted": 0, "angle_from_the_leaving_atom": 107}, {"atoms": "Si2–O4", "group": "OH", "length_ang": 1.614, "bond_order": 0.81, "charge": -0.89, "hydrogen_bonds_accepted": 0, "angle_from_the_leaving_atom": 108}]}, {"point": "saddle 1", "what": "Between the two ends of its descents, Si2–O11 forms.", "unstable_mode_per_cm": "57i", "that_mode_mostly_changes": ["Si2–O11"], "free_energy_at_25_C_kJ_per_mol": {"ωB97M-V": 31.1, "PBE0-D3(BJ)": 26.3, "r²SCAN-D4": 24.5, "LC-ωPBE-D3(BJ)": 28.6, "CCSD(T)": 34.8, "ωB97M-V in C-PCM": 34.6}, "energy_without_thermal_terms_by_ωB97M-V_kJ_per_mol": -29.6, "centre": "Si2", "centre's_charge": 1.91, "centre's_neighbours": [{"atoms": "Si2–N5", "group": "NH₂(Si), which leaves", "length_ang": 1.829, "bond_order": 0.56, "charge": -0.95, "hydrogen_bonds_accepted": 0}, {"atoms": "Si2–O1", "group": "OH", "length_ang": 1.609, "bond_order": 0.82, "charge": -0.93, "hydrogen_bonds_accepted": 0, "angle_from_the_leaving_atom": 102}, {"atoms": "Si2–O3", "group": "OH", "length_ang": 1.624, "bond_order": 0.78, "charge": -0.92, "hydrogen_bonds_accepted": 0, "angle_from_the_leaving_atom": 102}, {"atoms": "Si2–O4", "group": "OH", "length_ang": 1.626, "bond_order": 0.78, "charge": -0.9, "hydrogen_bonds_accepted": 0, "angle_from_the_leaving_atom": 102}, {"atoms": "Si2–O11", "group": "O(P)", "length_ang": 2.957, "bond_order": 0.05, "charge": -1.08, "hydrogen_bonds_accepted": 1, "angle_from_the_leaving_atom": 166}]}, {"point": "intermediate 1", "what": "an adduct", "molecules": "Si₂H₁₀PNO₇", "free_energy_at_25_C_kJ_per_mol": {"ωB97M-V": -6.2, "PBE0-D3(BJ)": -5.9, "r²SCAN-D4": -8.4, "LC-ωPBE-D3(BJ)": -9.1, "CCSD(T)": -5.2, "ωB97M-V in C-PCM": -5.6}, "energy_without_thermal_terms_by_ωB97M-V_kJ_per_mol": -75.2, "centre": "Si2", "centre's_charge": 1.86, "centre's_neighbours": [{"atoms": "Si2–N5", "group": "NH₂(Si), which leaves", "length_ang": 1.981, "bond_order": 0.42, "charge": -0.94, "hydrogen_bonds_accepted": 0}, {"atoms": "Si2–O1", "group": "OH", "length_ang": 1.661, "bond_order": 0.71, "charge": -0.9, "hydrogen_bonds_accepted": 0, "angle_from_the_leaving_atom": 86}, {"atoms": "Si2–O3", "group": "OH", "length_ang": 1.658, "bond_order": 0.72, "charge": -0.92, "hydrogen_bonds_accepted": 0, "angle_from_the_leaving_atom": 86}, {"atoms": "Si2–O4", "group": "OH", "length_ang": 1.672, "bond_order": 0.69, "charge": -0.88, "hydrogen_bonds_accepted": 1, "angle_from_the_leaving_atom": 92}, {"atoms": "Si2–O11", "group": "O(P)", "length_ang": 1.792, "bond_order": 0.51, "charge": -0.98, "hydrogen_bonds_accepted": 0, "angle_from_the_leaving_atom": 177}]}, {"point": "saddle 2", "what": "Between the two ends of its descents, Si2–N5 breaks.", "unstable_mode_per_cm": "94i", "that_mode_mostly_changes": ["Si2–N5"], "free_energy_at_25_C_kJ_per_mol": {"ωB97M-V": 5.1, "PBE0-D3(BJ)": 6.4, "r²SCAN-D4": 2.7, "LC-ωPBE-D3(BJ)": 7.0, "CCSD(T)": 7.6, "ωB97M-V in C-PCM": 2.2}, "energy_without_thermal_terms_by_ωB97M-V_kJ_per_mol": -45.0, "centre": "Si2", "centre's_charge": 1.94, "centre's_neighbours": [{"atoms": "Si2–N5", "group": "NH₂(Si), which leaves", "length_ang": 2.792, "bond_order": 0.1, "charge": -1.01, "hydrogen_bonds_accepted": 0}, {"atoms": "Si2–O1", "group": "OH", "length_ang": 1.641, "bond_order": 0.73, "charge": -0.88, "hydrogen_bonds_accepted": 1, "angle_from_the_leaving_atom": 80}, {"atoms": "Si2–O3", "group": "OH", "length_ang": 1.626, "bond_order": 0.76, "charge": -0.9, "hydrogen_bonds_accepted": 0, "angle_from_the_leaving_atom": 77}, {"atoms": "Si2–O4", "group": "OH", "length_ang": 1.626, "bond_order": 0.78, "charge": -0.9, "hydrogen_bonds_accepted": 0, "angle_from_the_leaving_atom": 80}, {"atoms": "Si2–O7", "group": "O(P)", "length_ang": 1.683, "bond_order": 0.62, "charge": -0.97, "hydrogen_bonds_accepted": 0, "angle_from_the_leaving_atom": 178}]}, {"point": "the products' complex", "molecules": "SiH₄PO₇⁻ + SiH₆N⁺", "free_energy_at_25_C_kJ_per_mol": {"ωB97M-V": -44.3, "PBE0-D3(BJ)": -50.7, "r²SCAN-D4": -52.1, "LC-ωPBE-D3(BJ)": -47.9, "CCSD(T)": -43.7, "ωB97M-V in C-PCM": -42.0}, "energy_without_thermal_terms_by_ωB97M-V_kJ_per_mol": -103.7, "centre": "Si2", "centre's_charge": 1.96, "centre's_neighbours": [{"atoms": "Si2–N5", "group": "NH₃(Si), which leaves", "length_ang": 3.765, "bond_order": 0, "charge": -0.79, "hydrogen_bonds_accepted": 0}, {"atoms": "Si2–O1", "group": "OH", "length_ang": 1.629, "bond_order": 0.77, "charge": -0.93, "hydrogen_bonds_accepted": 0}, {"atoms": "Si2–O3", "group": "OH", "length_ang": 1.624, "bond_order": 0.78, "charge": -0.91, "hydrogen_bonds_accepted": 0}, {"atoms": "Si2–O4", "group": "OH", "length_ang": 1.636, "bond_order": 0.73, "charge": -0.9, "hydrogen_bonds_accepted": 1}, {"atoms": "Si2–O11", "group": "O(P)", "length_ang": 1.644, "bond_order": 0.68, "charge": -1.0, "hydrogen_bonds_accepted": 0}]}], "barrier": {"at_25_C_kJ_per_mol": {"ωB97M-V": 31.1, "PBE0-D3(BJ)": 26.3, "r²SCAN-D4": 24.5, "LC-ωPBE-D3(BJ)": 28.6, "CCSD(T)": 34.8, "ωB97M-V in C-PCM": 34.6}, "range_over_the_methods_kJ_per_mol": 10.3, "that_range_as_percent_of_ωB97M-V's_barrier": 33, "by_ωB97M-V_it_runs": "from the separate reactants to saddle 1", "its_parts_by_ωB97M-V_kJ_per_mol": {"energy_in_a_vacuum": -8.2, "the_continuum": -21.4, "zero_point_energy": 10.8, "thermal_enthalpy": -1.5, "minus_T_times_entropy": 51.3}, "the_same_rise_by_the_structures'_B3LYP-D4_kJ_per_mol": 19.8}, "rates": [{"celsius": 25, "barrier_by_ωB97M-V_kJ_per_mol": 31.1, "log10_of_the_rate_per_second_with_1_mol_per_L_of_etchant": {"ωB97M-V": 7.4, "PBE0-D3(BJ)": 8.2, "r²SCAN-D4": 8.5, "LC-ωPBE-D3(BJ)": 7.8, "CCSD(T)": 6.7, "ωB97M-V in C-PCM": 6.7}, "log10_of_the_dilute_rate_constant_from_the_separate_reactants_by_ωB97M-V_L_per_mol_s": 7.4}, {"celsius": 80, "barrier_by_ωB97M-V_kJ_per_mol": 41.2, "log10_of_the_rate_per_second_with_1_mol_per_L_of_etchant": {"ωB97M-V": 6.8, "PBE0-D3(BJ)": 7.5, "r²SCAN-D4": 7.8, "LC-ωPBE-D3(BJ)": 7.1, "CCSD(T)": 6.2, "ωB97M-V in C-PCM": 6.3}}, {"celsius": 160, "barrier_by_ωB97M-V_kJ_per_mol": 56.0, "log10_of_the_rate_per_second_with_1_mol_per_L_of_etchant": {"ωB97M-V": 6.2, "PBE0-D3(BJ)": 6.8, "r²SCAN-D4": 7.0, "LC-ωPBE-D3(BJ)": 6.5, "CCSD(T)": 5.7, "ωB97M-V in C-PCM": 5.8}}], "net_reaction": {"about": "That bond's reaction with the neutral reagent, between separate molecules in the continuum with no explicit water, each at 1 mol/L but for water, which is pure. Against eight measured equilibria, ωB97M-V's net reactions are 28 kJ/mol (109%) too favourable for the four in which HF replaces a borate's OH, and 6 (47%) off on average for the rest.", "smiles": "O=P(O)(O)O + O[Si](O)(O)N[SiH3] >> N[SiH3] + O=P(O)(O)O[Si](O)(O)O", "free_energy_at_25_C_kJ_per_mol": {"ωB97M-V": -30.0, "PBE0-D3(BJ)": -28.2, "r²SCAN-D4": -32.0, "LC-ωPBE-D3(BJ)": -28.0, "CCSD(T)": -30.6, "ωB97M-V in C-PCM": -35.9}, "energy_without_thermal_terms_by_ωB97M-V_kJ_per_mol": -33.7}, "starts_in_the_search": 10202, "series": ["Si–NHSiH₃, with NH₂ or OH on the centre, in which what changes is the number of OH groups on the centre", "Si–NHSiH₃, with OH or F on the centre, in which what changes is the number of F groups on the centre", "Si(OH)–NHSiH₃, with OH or NHSiH₃ on the centre, in which what changes is the number of NHSiH₃ groups on the centre", "Si(OH)₃ bound to N, in which what changes is the group that leaves", "Si(OH)₃ bound to SiH₃ through a bridge, in which what changes is the bridge", "Si(OH)₃–NHSiH₃ with each etchant"], "structures_ang": {"the separate cluster": ["O 0.000 -0.064 -2.437", "Si -0.489 0.270 -0.905", "O 0.130 1.678 -0.326", "O -2.114 0.338 -1.137", "N 0.019 -0.865 0.258", "Si 0.918 -0.615 1.723", "H 0.947 -0.204 -2.588", "H -0.049 2.507 -0.793", "H -2.675 0.465 -0.358", "H -0.240 -1.836 0.075", "H 2.266 -0.049 1.460", "H 1.068 -1.937 2.377", "H 0.219 0.311 2.650"], "the reactants' complex": ["O 0.495 1.773 -0.514", "Si 1.435 0.481 -0.716", "O 1.101 -0.488 -1.965", "O 3.003 0.845 -0.828", "N 1.177 -0.514 0.799", "Si 1.216 0.344 2.422", "O -3.760 -0.706 -0.471", "P -2.192 -0.403 -0.523", "O -1.708 -0.875 -2.000", "O -2.047 1.085 -0.404", "O -1.418 -1.280 0.413", "H -0.501 1.629 -0.460", "H 1.826 -1.314 0.804", "H 3.416 1.509 -0.254", "H 0.204 -0.940 0.699", "H 1.390 -0.713 3.435", "H 2.359 1.276 2.374", "H -0.078 1.038 2.534", "H -3.990 -1.652 -0.480", "H -2.095 -0.360 -2.729", "H 0.165 -0.735 -2.136"], "saddle 1": ["O -0.310 -0.669 0.946", "Si 0.986 0.060 0.330", "O 1.083 0.098 -1.291", "O 1.460 1.418 1.085", "N 2.325 -1.104 0.775", "Si 1.937 -2.917 0.706", "O -3.174 1.207 -2.092", "P -2.335 1.482 -0.748", "O -3.001 2.799 -0.108", "O -2.577 0.281 0.122", "O -0.916 1.854 -1.052", "H -1.231 -0.354 0.668", "H 0.386 0.705 -1.639", "H 0.979 2.243 0.910", "H 2.666 -0.878 1.724", "H 1.207 -3.116 -0.556", "H 1.137 -3.195 1.908", "H 3.252 -3.584 0.721", "H -3.092 1.906 -2.764", "H -3.921 2.676 0.184", "H 3.141 -0.911 0.172"], "intermediate 1": ["O 0.242 -1.061 0.971", "Si -0.096 0.300 0.081", "O -0.115 1.806 0.774", "O -0.603 0.130 -1.503", "N -1.947 0.100 0.761", "Si -2.118 -0.172 2.547", "O 2.556 -1.506 -1.479", "P 2.460 0.079 -1.665", "O 3.780 0.730 -1.784", "O 1.591 0.329 -2.971", "O 1.600 0.503 -0.461", "H 1.166 -1.352 0.958", "H 0.705 2.310 0.668", "H -1.535 -0.003 -1.724", "H -2.397 -0.687 0.275", "H -2.107 -1.630 2.766", "H -1.017 0.511 3.246", "H -3.422 0.406 2.942", "H 3.117 -1.958 -2.133", "H -2.485 0.927 0.476", "H 0.628 0.237 -2.744"], "saddle 2": ["O 0.486 -1.183 -0.779", "Si 0.216 -0.041 0.368", "O -1.113 -0.217 1.288", "O 0.600 1.488 -0.027", "N -1.866 0.519 -1.404", "Si -3.164 1.390 -0.613", "O 1.479 -0.435 1.408", "P 2.857 -1.180 1.393", "O 2.742 -2.260 0.244", "O 3.253 -1.750 2.688", "O 3.943 -0.119 0.936", "H -0.034 -1.214 -1.595", "H -1.019 -0.676 2.137", "H 0.055 1.964 -0.669", "H -1.472 0.990 -2.224", "H -2.582 2.497 0.183", "H -4.131 1.983 -1.577", "H -3.889 0.443 0.262", "H 3.789 0.304 0.072", "H 1.994 -2.085 -0.382", "H -2.145 -0.418 -1.707"], "the products' complex": ["O -0.413 -2.396 1.874", "Si -0.999 -1.040 1.187", "O -2.623 -1.028 1.199", "O -0.508 0.350 1.898", "N 1.110 1.867 0.057", "Si -0.116 2.777 -0.946", "O 0.419 -2.052 -2.439", "P 0.953 -1.528 -1.022", "O 1.441 -2.658 -0.168", "O 1.860 -0.374 -1.321", "O -0.384 -0.932 -0.334", "H 0.354 -2.757 1.368", "H -3.110 -1.833 0.967", "H -0.818 0.598 2.782", "H 0.675 1.470 0.914", "H 0.608 3.228 -2.148", "H -1.181 1.806 -1.246", "H -0.583 3.897 -0.108", "H -0.091 -2.879 -2.390", "H 1.905 2.449 0.353", "H 1.500 1.036 -0.477"]}, "run_times": ["search by a learned potential (OrbMol-v2) plus a model of solvation, 3 runs (13 to 21 atoms): 157 to 2,475 s each on 16 vCPUs (AMD EPYC).", "convergence of saddles, with the descents to their ends, by B3LYP-D4 in C-PCM water, in PySCF, 2 runs (21 atoms): 668 to 721 s each on 8 vCPUs (AMD EPYC, Intel Xeon).", "relaxation of the lowest candidates by B3LYP-D4 in C-PCM water, in PySCF, 4 runs (14 to 21 atoms): 173 to 665 s each on 8 vCPUs (AMD EPYC, Intel Xeon).", "vibrations by B3LYP-D4 in C-PCM water, in PySCF, 6 runs (14 to 21 atoms): 196 to 671 s each on 16 vCPUs (AMD EPYC, Intel Xeon).", "relaxation of the lowest candidates by B3LYP-D4 in C-PCM water, in PySCF, 3 runs (7 to 13 atoms): 19 to 172 s each on 4 vCPUs (AMD EPYC).", "vibrations by B3LYP-D4 in C-PCM water, in PySCF, 3 runs (7 to 13 atoms): 32 to 272 s each on 4 vCPUs (AMD EPYC).", "search by a learned potential (OrbMol-v2) plus a model of solvation, 2 runs (7 to 8 atoms): 22 to 161 s each on 4 vCPUs (AMD EPYC).", "def2-TZVPD single points in PySCF, in four functionals in SMD water, and in ωB97M-V also in C-PCM and a vacuum, 9 runs (7 to 21 atoms): 45 to 816 s each on 4 vCPUs (AMD EPYC, Intel Xeon)."]}